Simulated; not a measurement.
{"title": "A matched pair for the selective deposition of Mo: Mo(NMe₂)₄, with aniline as the inhibitor, on Mo(110) and on Si₃N₄", "precursor": "Mo(NMe₂)₄ [tetrakis(dimethylamido)molybdenum]", "inhibitor": "aniline", "co-reactant": "H₂ [hydrogen]", "series": ["Selective deposition: each precursor, after aniline, on two surfaces. The first is bare Mo(110), and the second is amorphous Si₃N₄ with 4.3 NH₂ and 4.3 NH per nm²", "Selective deposition: Mo(NMe₂)₄ [tetrakis(dimethylamido)molybdenum], after each inhibitor, on two surfaces. The first is bare Mo(110), and the second is amorphous Si₃N₄ with 4.3 NH₂ and 4.3 NH per nm²"], "method": "Plane-wave PAW DFT, on periodic slabs. Learned potentials quenched any glass and proposed the poses and paths, and r²SCAN+rVV10 refined the lowest, so it gives the structures, bond lengths and charges. The other functionals' energies are single points on those structures, with hybrids only where the slab has a gap. A lower pose or path may exist, and only a few sorts of first reaction were searched. On a layer those were up to three sorts at what is left of the surface, and one attack on the inhibitor.", "known_errors": "Such calculations failed our test of whether they predict a measured selectivity. A kinetic rule, which we fixed beforehand, turned their energies into a call of growth on one surface, on the other, or with no selectivity. It was right for 22 of 50 published cases (44%), where always saying “no selectivity” is right for 25. Of the 25 selective cases it got 6 and had 3 backwards, and it called 9 of the other 25 selective. Where all the functionals agreed it was right for 19 of 38. On 24 further cases it got 11, as does that same guess. This tests the slabs, the energies and that rule together, and says nothing of any one energy's accuracy. The simpler comparisons of rates that are given here weren't tested themselves, and neither they nor the methods' agreement should be read as a forecast of whether or where a film grows. Each surface is one small, ideal patch, which is taken to stay as it is. A rate is that of the most reactive site that was found, however scarce, so a face with few such sites can seem as reactive as one with many. Steps, grain boundaries, dirt, later reactions, the precursor's decomposition in the gas and the growth of nuclei are left out, so a ratio of first steps' rates isn't a film's selectivity. This method's transition states missed our check against measurements: r²SCAN+rVV10 put 18 of 19, mostly of small molecules on silicon and metals, lower against the gas than experiments do, and was off by 0.38 eV on average (76% of their mean size, or 3.7 decades in a rate at 250 °C), and rev-vdW-DF2 by 0.30 eV (59%). A second check judged r²SCAN+rVV10's mean errors by pass marks that we fixed beforehand. Its measurements are mostly of small molecules, and its desorptions mostly of weakly bound ones, near 200 K. The 55 free-energy barriers to desorption from metals were 22% off, mostly too high, which passes, but is no better than guessing one value for all (rev-vdW-DF2 was 30% off, mostly too low, and misses). Without Au and Ag r²SCAN+rVV10's error is 32%, which would miss. The 31 on bare oxides and graphite were 18% off, which passes (rev-vdW-DF2 was 29% off, and misses). The 20 prefactors of desorption were 1.5 decades off, mostly too high, which only just passes, but is no better than guessing one value for all. The 16 free-energy barriers to a first reaction on metals were 26% off, mostly too low, which misses (rev-vdW-DF2 was 26% off, mostly too low, and misses). The 14 free-energy barriers to a layer's decomposition on metals were 51% off, mostly too high, which misses, and is no better than guessing one value for all (rev-vdW-DF2 was 50% off, and misses). The worst was four times too high, in a perfect layer that left its fragments no free site, and 3 more layers gave no value. The 10 chances that a precursor reacts at a collision were 4.2 decades off, too high in 8, which misses, and is no better than guessing one value for all (rev-vdW-DF2 was 4.0 decades off, too high in 8, and misses). About half of those references are our estimates from the dose that saturates a face, whereas the calculation is for its best site. The 12 chances that H₂ or CH₄ reacts at a collision with a metal were 1.6 decades off, too high in 12, which passes (rev-vdW-DF2 was 1.0 decades off, too high in 10, and passes). The 43 full layers' densities were 27% off, which misses. On metals the outcome was right for 42 of 43 molecules that react on heating, and 18 of 27 that leave whole, which misses. Another 5 of its slowest cases hadn't ended. No rate was checked for a precursor of Mo, Ru or Hf, on a native oxide, or for any precursor on a layer. The Si₃N₄ slab isn't in its lowest form. The values here count from the slab as it was prepared, unless they say otherwise.", "definitions": "Energies are electronic ones, in eV, with no zero-point term. A binding energy, a top and a reaction energy count from the surface and the molecule apart, and are negative where they lie lower. A reaction's top is its highest saddle, or what stands in for one, and its products may lie higher still. Its barrier is that top above the whole molecule's bound state, as it's given. No barrier was searched between that state and the gas or a path's start, so the desorption barrier is taken as the binding's size. A reaction's values are those of the site where its path was followed, and its product may lie lower at another. A table of the fastest reaction's rates takes each method's own fastest at each temperature. But on a layer each reaction's way in from the gas was followed too, and gives the top where it's the harder step. A layer's loss counts from the intact layer, with any co-reactant apart. It's that of one of the better-held molecules, so a weaker one may go sooner, and the last ones later. A method that has no value for it is given r²SCAN+rVV10's in the fates. Those and the uptakes are a freshly dosed layer's, before any co-reactant. A star marks what is bound to the surface, and ·H a molecule or ligand that has taken up a hydrogen.", "rates": {"about": "Rates are by transition-state theory, from each named method's energies on r²SCAN+rVV10's structures, with a value for each temperature. The spread is the range of the methods' logarithms. rev-vdW-DF2 and optB88-vdW are close kin, so their agreement shows little. Gases are ideal, with their translation, rigid rotation, symmetry number and spin. Calculated vibrations are r²SCAN+rVV10's harmonic ones, of the whole molecule and of the surface's light atoms that it engages. A small imaginary one counts as real, and any under 50 cm⁻¹ is raised to that. Estimated vibrations come from a rule of ours, which turns a gas's rigid motions into soft vibrations and is fitted to calculated ones, so their prefactors are only typical ones. On 919 calculated states, most of them outside that fit, it misses the free energy's thermal part by 12% on average (about 13-fold in a rate at 280 °C), and by far more with bulky ligands, so it's shifted to match a like calculated state where there is one. For a bulky precursor that is bonded or reacting on an insulator's layer, that shift instead comes from fits of ours to how tightly its structure is held, made on about 4,000 calculated states. With each face left out in turn, they miss those states' thermal part by 5% on average (about threefold in a rate at 250 °C). They're less sure in the most crowded states, and at a top that is no saddle. On a conductor's layer the same fits are used, and are less sure, since they were made on insulators. They're corrected there by half of their mean miss on the clean face, for that precursor or else for others. Every site is taken to cover 0.2 nm², to match the calculated one, to ignore its neighbours and to trap each molecule that strikes it while it's empty. Desorption follows from that by detailed balance. “At once” marks a constant over kT/h, about 10¹³ s⁻¹, where this theory fails and no spread is given. A reaction's rate is how fast an unreacted site is converted for good, if that were its only reaction. A product can fall back until its by-product leaves, or until a further step uses it up, which is assumed to take a second. Only the time that a site spends unreacted is counted, so a rate can exceed that step's. A layer's group that leaves as a molecule counts as lost only once it's in the gas. An H atom that splits off an arriving molecule on a metal is assumed not to return. The rate includes the wait for a molecule, so it can't exceed the collisions, and methods that all reach that limit may still differ on the barrier. Tunnelling, other conformers and a weakly bound molecule's free gliding are left out, so the spread isn't the whole error. These are single steps on an ideal face, and not rates of growth.", "celsius": [150, 250, 350], "pressures_Pa": {"precursor": 10, "inhibitor": 100, "co-reactant": 100}}, "surfaces": {"Mo(110)": {"is": "bare Mo(110)", "work_function_eV": {"r²SCAN+rVV10": 4.74}}, "Si₃N₄": {"is": "amorphous Si₃N₄ with 4.3 NH₂ and 4.3 NH per nm²", "note": "This is one patch of 1.2 nm² of one glass, whose sites differ from each other and from other patches'. Its top has tetrahedra that share an edge, which may be unusually reactive.", "its_form_here": "These are the values of another form of the surface, 0.02 eV below the prepared one in r²SCAN+rVV10, to which it relaxed once a molecule was taken off.", "slab's_band_edges_from_the_vacuum_eV": {"r²SCAN+rVV10": {"highest_filled": -4.76, "lowest_empty": -0.85}, "HSE06-D3(BJ)": {"highest_filled": -5.39, "lowest_empty": -0.79}}}}, "precursor_on_the_clean_surfaces": {"Mo(110)": {"cell": "1.12 nm², 64 atoms before the gas, 3×3 k-points and 510 eV", "doubts": ["Some of these results are doubtful; see the notes after them."], "whole_molecule": {"held_by": "4 bonds between its Mo and the face's Mo and 3 bonds between its N and the face's Mo", "shortest_distances_Å": {"its Mo to the face's Mo": 2.58, "its N to the face's Mo": 2.17}, "its_most_stretched_bond": "Mo–N, by 21%", "bader_charge_of_the_bound_molecule_e": -1.09, "binding_energy_eV": {"r²SCAN+rVV10": -4.32, "rev-vdW-DF2": -3.89, "optB88-vdW": -3.87, "spread": "0.45 eV (10%)"}, "vibrations": "calculated", "desorption": {"log10_prefactor_per_second_at_250_C": 22.2, "log10_rate_constant_per_second": {"r²SCAN+rVV10": [-28.9, -19.1, -12.5], "rev-vdW-DF2": [-23.8, -15.0, -9.1], "optB88-vdW": [-23.6, -14.8, -8.9], "spread": [5.3, 4.3, 3.6]}}}, "fastest_reaction_by_r²SCAN+rVV10_at_250_C": {"equation": "Mo(NMe₂)₄ → C₈H₂₃MoN₄* + H*, by C–H scission", "doubts": ["Some of these results are doubtful; see the notes after them."], "sort": "scission of one of its C–H bonds", "lengths_at_its_top_Å": {"C–H, parting": 1.52}, "bader_charge_of_the_gas's_atoms_at_its_end_e": -1.89, "barrier_eV": {"r²SCAN+rVV10": 0.38, "rev-vdW-DF2": 0.35, "optB88-vdW": 0.45, "spread": "0.10 eV (26%)"}, "top_eV": {"r²SCAN+rVV10": -3.94, "rev-vdW-DF2": -3.54, "optB88-vdW": -3.42, "spread": "0.52 eV (13%)"}, "vibrations": "calculated and estimated", "log10_prefactor_per_second_at_250_C": 13.0, "notes_on_the_results": {"doubts": ["Its reaction energy is that of a lower form of the product, to which no way was calculated."]}}, "log10_rate_of_the_fastest_reaction_per_site_per_second": {"r²SCAN+rVV10": [4.2, 4.1, 4.1], "rev-vdW-DF2": [4.2, 4.1, 4.1], "optB88-vdW": [4.2, 4.1, 4.1], "spread": [0.0, 0.0, 0.0]}, "other_reactions": [{"equation": "Mo(NMe₂)₄ → Mo(NMe₂)₃* + NMe₂*", "doubts": ["Some of these results are doubtful; see the notes after them."], "notes_on_the_results": {"doubts": ["One of its bonds parts where no saddle was located, so its saddle is that of another stage."]}}], "notes_on_the_results": {"doubts": ["The bound molecule has a bond far longer than in the gas (Mo–N, by 21%), so it's only loosely called whole."]}}, "Si₃N₄": {"cell": "1.16 nm², 105 atoms before the gas, 1×1 k-points and 510 eV", "doubts": ["Some of these results are doubtful; see the notes after them."], "whole_molecule": {"held_by": "no bond or hydrogen bond, going by distances", "shortest_distances_Å": {"its H to the face's H": 2.0}, "bader_charge_of_the_bound_molecule_e": -0.01, "binding_energy_eV": {"r²SCAN+rVV10": -0.83, "rev-vdW-DF2": -0.71, "optB88-vdW": -1.03, "HSE06-D3(BJ)": -0.99, "ωB97M-V": -0.95, "spread": "0.32 eV (39%)"}, "vibrations": "calculated", "desorption": {"log10_prefactor_per_second_at_250_C": 18.6, "log10_rate_constant_per_second": {"r²SCAN+rVV10": [9.9, 11.6, 12.7], "rev-vdW-DF2": [11.4, 12.8, "at once"], "optB88-vdW": [7.5, 9.7, 11.1], "HSE06-D3(BJ)": [8.0, 10.1, 11.4], "ωB97M-V": [8.5, 10.4, 11.7], "spread": [3.9, 3.1, null]}}}, "fastest_reaction_by_r²SCAN+rVV10_at_250_C": {"equation": "N–H* + Mo(NMe₂)₄ → N–Mo(NMe₂)₃* + HNMe₂", "doubts": ["Some of these results are doubtful; see the notes after them."], "sort": "exchange of its NMe₂ with the face's N–H", "lengths_at_its_top_Å": {"N–H, parting": 1.35, "H–N, forming": 1.24, "Mo–N, forming": 2.47}, "barrier_eV": {"r²SCAN+rVV10": 0.71, "rev-vdW-DF2": 0.74, "optB88-vdW": 0.75, "HSE06-D3(BJ)": 0.79, "ωB97M-V": 0.79, "spread": "0.08 eV (11%)"}, "top_eV": {"r²SCAN+rVV10": -0.12, "rev-vdW-DF2": 0.03, "optB88-vdW": -0.28, "HSE06-D3(BJ)": -0.2, "ωB97M-V": -0.16, "spread": "0.31 eV (258%)"}, "reaction_energy_with_the_by_product_in_the_gas_eV": {"r²SCAN+rVV10": -0.39, "rev-vdW-DF2": -0.31, "optB88-vdW": -0.54, "HSE06-D3(BJ)": -0.61, "ωB97M-V": -0.53, "spread": "0.30 eV (77%)"}, "desorption_barrier_of_the_by_product_eV": {"r²SCAN+rVV10": 0.31, "rev-vdW-DF2": -0.13, "optB88-vdW": 0.04, "HSE06-D3(BJ)": 0.13, "ωB97M-V": 0.17, "spread": "0.44 eV (142%)"}, "vibrations": "calculated", "log10_prefactor_per_second_at_250_C": 11.9, "notes_on_the_results": {"doubts": ["The total spin changes on its way, and that crossing wasn't calculated."]}}, "log10_rate_of_the_fastest_reaction_per_site_per_second": {"r²SCAN+rVV10": [-1.3, -1.6, -1.8], "rev-vdW-DF2": [-3.1, -3.0, -3.0], "optB88-vdW": [0.6, -0.1, -0.5], "HSE06-D3(BJ)": [-0.4, -0.9, -1.1], "ωB97M-V": [-0.8, -1.2, -1.4], "spread": [3.7, 2.9, 2.5]}, "other_reactions": [{"equation": "Mo(NMe₂)₄ → MoC₈H₂₄N₄*, with new covalent bonds, with further changes of bonds", "r²SCAN+rVV10": {"reaction_energy_eV": -1.34}, "notes_on_the_results": {"doubts": ["Bonds other than its own changed too, and the energies include that."]}}], "notes_on_the_results": {"doubts": ["D3's coefficients for Mo switch near these structures, by a step of about 0.11 eV for each such atom, so HSE06-D3(BJ)'s values are less sure."]}}}, "inhibitor_on_the_clean_surfaces": {"Mo(110)": {"cell": "1.12 nm², 64 atoms before the gas, 3×3 k-points and 510 eV", "whole_molecule": {"held_by": "10 bonds between its C and the face's Mo and 1 bond between its N and the face's Mo", "shortest_distances_Å": {"its C to the face's Mo": 2.2, "its N to the face's Mo": 2.3}, "its_most_stretched_bond": "C–C, by 5%", "bader_charge_of_the_bound_molecule_e": -0.97, "binding_energy_eV": {"r²SCAN+rVV10": -3.47, "rev-vdW-DF2": -3.16, "optB88-vdW": -2.94, "spread": "0.53 eV (15%)"}, "vibrations": "calculated", "desorption": {"log10_prefactor_per_second_at_250_C": 19.2, "log10_rate_constant_per_second": {"r²SCAN+rVV10": [-22.3, -14.3, -9.0], "rev-vdW-DF2": [-18.6, -11.3, -6.4], "optB88-vdW": [-16.0, -9.2, -4.7], "spread": [6.3, 5.1, 4.3]}}}, "fastest_reaction_by_r²SCAN+rVV10_at_250_C": {"equation": "aniline → NHPh* + H*, by N–H scission", "doubts": ["Some of these results are doubtful; see the notes after them."], "sort": "scission of its N–H bond", "lengths_at_its_top_Å": {"N–H, parting": 1.4}, "bader_charge_of_the_gas's_atoms_at_its_end_e": -1.69, "barrier_eV": {"r²SCAN+rVV10": 0.92, "rev-vdW-DF2": 0.9, "optB88-vdW": 0.92, "spread": "0.02 eV (2%)"}, "top_eV": {"r²SCAN+rVV10": -2.55, "rev-vdW-DF2": -2.26, "optB88-vdW": -2.02, "spread": "0.53 eV (21%)"}, "vibrations": "calculated", "log10_prefactor_per_second_at_250_C": 13.4, "notes_on_the_results": {"doubts": ["By r²SCAN+rVV10 at 250 °C its H could return within a second, so its rate holds only if that H is carried off.", "Its reaction energy is that of a lower form of the product, to which no way was calculated."]}}, "log10_rate_of_the_fastest_reaction_per_site_per_second": {"r²SCAN+rVV10": [4.4, 5.3, 5.3], "rev-vdW-DF2": [4.6, 5.3, 5.3], "optB88-vdW": [4.4, 5.3, 5.3], "spread": [0.2, 0.0, 0.0]}, "other_reactions": [{"equation": "aniline → C₆H₆N* + H*, by C–H scission"}]}, "Si₃N₄": {"cell": "1.16 nm², 105 atoms before the gas, 1×1 k-points and 510 eV", "whole_molecule": {"held_by": "1 hydrogen bond between its H and the face's N", "shortest_distances_Å": {"its H to the face's N": 2.11}, "bader_charge_of_the_bound_molecule_e": -0.02, "binding_energy_eV": {"r²SCAN+rVV10": -0.89, "rev-vdW-DF2": -0.82, "optB88-vdW": -0.97, "HSE06-D3(BJ)": -0.98, "ωB97M-V": -0.91, "spread": "0.16 eV (18%)"}, "vibrations": "calculated", "desorption": {"log10_prefactor_per_second_at_250_C": 17.1, "log10_rate_constant_per_second": {"r²SCAN+rVV10": [7.8, 9.6, 10.8], "rev-vdW-DF2": [8.7, 10.3, 11.4], "optB88-vdW": [6.8, 8.8, 10.1], "HSE06-D3(BJ)": [6.8, 8.8, 10.1], "ωB97M-V": [7.6, 9.4, 10.7], "spread": [1.9, 1.5, 1.3]}}}, "fastest_reaction_by_r²SCAN+rVV10_at_250_C": {"equation": "aniline → NHPh* + H*, by N–H scission, opening one of the face's Si–N bonds", "sort": "scission of its N–H bond", "lengths_at_its_top_Å": {"N–H, parting": 1.36, "N–Si, parting": 1.89, "H–N, forming": 1.26, "N–Si, forming": 2.05}, "bader_charge_of_the_gas's_atoms_at_its_end_e": -0.46, "barrier_eV": {"r²SCAN+rVV10": 1.58, "rev-vdW-DF2": 1.53, "optB88-vdW": 1.59, "HSE06-D3(BJ)": 1.59, "ωB97M-V": 1.71, "spread": "0.18 eV (11%)"}, "top_eV": {"r²SCAN+rVV10": 0.69, "rev-vdW-DF2": 0.71, "optB88-vdW": 0.62, "HSE06-D3(BJ)": 0.61, "ωB97M-V": 0.8, "spread": "0.19 eV (28%)"}, "vibrations": "calculated", "log10_prefactor_per_second_at_250_C": 11.9}, "log10_rate_of_the_fastest_reaction_per_site_per_second": {"r²SCAN+rVV10": [-8.0, -6.9, -7.6], "rev-vdW-DF2": [-8.3, -7.6, -8.0], "optB88-vdW": [-7.1, -6.1, -6.9], "HSE06-D3(BJ)": [-7.1, -6.0, -6.8], "ωB97M-V": [-9.3, -7.6, -7.5], "spread": [2.2, 1.6, 1.2]}, "other_reactions": [{"equation": "NH₂* + aniline → NHPh* + NH₃", "r²SCAN+rVV10": {"reaction_energy_with_the_by_product_in_the_gas_eV": -0.27}}]}}, "inhibitor_layers": {"Mo(110)": {"form": "a layer of C₆H₆N from aniline, held by N–Mo and C–Mo bonds (aniline → C₆H₆N* + ½ H₂)", "molecules_in_the_cell": 4, "molecules_per_nm2": 2.6, "height_Å": 2.8, "bonds_to_the_face": {"N–Mo": {"for_each_molecule": 2.2, "mean_Å": 2.29}, "C–Mo": {"for_each_molecule": 9.5, "mean_Å": 2.43}}, "share_of_the_face_hidden_from_above": 0.93, "widest_opening_from_above_Å": 1.1, "widest_opening_with_one_missing_Å": 4.7, "energy_of_adding_the_first_eV": {"r²SCAN+rVV10": -3.3, "rev-vdW-DF2": -3.06, "optB88-vdW": -2.84, "spread": "0.46 eV (14%)"}, "loss_by_H₂": {"equation": "C₆H₆N* + H₂ → aniline + H*", "doubts": ["Some of these results are doubtful; see the notes after them."], "top_eV": {"r²SCAN+rVV10": 1.12, "rev-vdW-DF2": 1.14, "optB88-vdW": 1.23, "spread": "0.11 eV (10%)"}, "note": "In r²SCAN+rVV10 its top is crossed far faster than this, and the rate is set by the escape of what leaves.", "reaction_energy_with_the_by_product_adsorbed_eV": {"r²SCAN+rVV10": -0.27, "rev-vdW-DF2": -0.11, "optB88-vdW": -0.04, "spread": "0.23 eV (85%)"}, "reaction_energy_with_the_by_product_in_the_gas_eV": {"r²SCAN+rVV10": 2.42, "rev-vdW-DF2": 2.2, "optB88-vdW": 2.02, "spread": "0.40 eV (17%)"}, "the_same_with_the_product_settled_to_a_lower_form_which_the_rates_do_not_use_eV": {"r²SCAN+rVV10": 2.03, "rev-vdW-DF2": 1.83, "optB88-vdW": 1.66, "spread": "0.37 eV (18%)"}, "vibrations": "calculated", "notes_on_the_results": {"doubts": ["A stretch of its way has no located saddle, and a higher one may lie there.", "One of its bonds parts where no saddle was located, so its saddle is that of another stage.", "The layer is crowded, in that its weakest molecule gains 0.5 eV less than a lone one in r²SCAN+rVV10. Any one molecule's loss can relieve that, so a fast loss may only thin the layer."]}}}, "Si₃N₄": {"no_layer": "No layer was built, since by r²SCAN+rVV10 the whole molecule leaves within a second even at 100 °C, and no reaction that was found would leave a lasting product within an hour at 1 kPa and up to 400 °C."}}, "precursor_on_a_layer_with_one_molecule_missing": {"Mo(110)": {"whole_molecule": {"held_by": "no bond or hydrogen bond, going by distances", "shortest_distances_Å": {"its H to an inhibitor's H": 1.93}, "height_of_its_Mo_above_the_undisturbed_layer's_highest_heavy_atom_Å": 3.3, "bader_charge_of_the_bound_molecule_e": 0.11, "binding_energy_eV": {"r²SCAN+rVV10": -1.01, "rev-vdW-DF2": -0.84, "optB88-vdW": -1.09, "spread": "0.25 eV (25%)"}, "vibrations": "estimated", "desorption": {"log10_prefactor_per_second_at_250_C": 18.6, "log10_rate_constant_per_second": {"r²SCAN+rVV10": [7.9, 10.0, 11.4], "rev-vdW-DF2": [9.9, 11.6, 12.7], "optB88-vdW": [6.9, 9.2, 10.7], "spread": [3.0, 2.4, 2.0]}}}, "fastest_reaction_by_r²SCAN+rVV10_at_250_C": {"equation": "[C₆H₅N]H* + Mo(NMe₂)₄ → [C₆H₅N]Mo(NMe₂)₃* + HNMe₂, where the inhibitor's group is in square brackets", "doubts": ["Some of these results are doubtful; see the notes after them."], "sort": "an attack at the inhibitor's own N–H", "lengths_at_its_top_Å": {"N–H, parting": 1.28, "H–N, forming": 1.34, "Mo–N, forming": 2.06}, "barrier_eV": {"r²SCAN+rVV10": 0.26, "rev-vdW-DF2": 0.31, "optB88-vdW": 0.35, "spread": "0.09 eV (35%)"}, "top_eV": {"r²SCAN+rVV10": -0.75, "rev-vdW-DF2": -0.53, "optB88-vdW": -0.75, "spread": "0.22 eV (29%)"}, "reaction_energy_with_the_by_product_in_the_gas_eV": {"r²SCAN+rVV10": -0.78, "rev-vdW-DF2": -0.6, "optB88-vdW": -0.76, "spread": "0.18 eV (23%)"}, "vibrations": "estimated", "log10_prefactor_per_second_at_250_C": 11.4, "notes_on_the_results": {"doubts": ["Its saddle wasn't followed down to the reactants and the products."]}}, "log10_rate_of_the_fastest_reaction_per_site_per_second": {"r²SCAN+rVV10": [4.2, 4.0, 3.3], "rev-vdW-DF2": [3.7, 2.2, 1.2], "optB88-vdW": [4.2, 4.0, 3.2], "spread": [0.5, 1.8, 2.1]}, "other_reactions": [{"equation": "Mo(NMe₂)₄ → Mo(NMe₂)₃* + NMe₂*", "doubts": ["Some of these results are doubtful; see the notes after them."], "notes_on_the_results": {"doubts": ["At 250 °C its product mostly falls back.", "Its saddle wasn't followed down to the reactants and the products."]}}, {"equation": "Mo(NMe₂)₄ → C₈H₂₃MoN₄* + H*, by C–H scission", "r²SCAN+rVV10": {"top_eV": -0.41}}]}}, "run_times": {"about": "Measured hours of all the calculations that this pair draws on, most of which other records share. A card is a GPU.", "programs": ["dft", "dft", "PET-MAD-S 1.6.0", "simple-dftd3 1.7"], "r²SCAN+rVV10": {"core_hours": 1306.68, "card_hours": 0.94}, "rev-vdW-DF2": {"core_hours": 196.64}, "optB88-vdW": {"core_hours": 213.33}, "HSE06-D3(BJ)": {"core_hours": 1.22, "card_hours": 0.12}, "ωB97M-V": {"core_hours": 5.68, "card_hours": 0.23}, "searches, and other runs": {"core_hours": 387.74, "card_hours": 0.24}}}